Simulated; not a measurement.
{"formula": "Bi2Te3", "space_group": "C2/m", "property": "point defect", "of": {"defect": "O on Te's site", "site": ["Te", "4i", 0.3641, 0, 0.5049]}, "method": {"name": "r²SCAN+rVV10 supercell at one k-point, searched from several starting structures in PBEsol, corrected for its size, and set against HSE06's band edges", "program": "VASP 6.6.1, with our DFT code for the band edges and the permittivity, and pydefect 0.10.1 for the correction", "known_error": "This sort of defect wasn't checked systematically, but donors' levels deeper than 0.1 eV were 0.4 eV from measured ones on average, and anion vacancies' 0.6 eV; formation energies were 0.5 eV off for Schottky and Frenkel pairs, nearly all in halides, and a like calculation of neutral oxygen vacancies was 0.8 eV off."}, "notes": ["O₂ is taken as no richer than at 1000 K and 1 bar, and all else is at 0 K.", "The remaining notes are on the crystal's structure and ground state.", "Without spin–orbit coupling, the gap in r²SCAN+rVV10 of a compound of Pb, Bi or Po can be far wider than the real one, as it is in PbTe and Bi₂Te₃.", "With spin–orbit coupling a gap in r²SCAN+rVV10 is usually too narrow, so it needn't be nearer the real one than the gap without."], "caution": "Some of these results are doubtful; see the notes after them.", "structure": {"cell": {"a": 15.743, "b": 4.322, "c": 10.221, "beta": 94.42}, "sites": [["Bi", "4i", 0.0225, 0, 0.2891], ["Bi", "4i", 0.2319, 0, 0.6937], ["Te", "4i", 0.1737, 0, 0.1364], ["Te", "4i", 0.3641, 0, 0.5049], ["Te", "4i", 0.4288, 0, 0.1387]], "relaxed_in": "r²SCAN+rVV10", "starting_structure": "a calculated one from the Materials Cloud three-dimensional crystals database, as copied in the data set Massive Atomic Diversity"}, "values": {"host_band_gap_eV": 0.54, "stable_charges": [2, 0], "transition_levels": [{"charges": "+2/0", "above_valence_band_eV": 0.09, "below_conduction_band_eV": 0.45}], "formation_energy_with_fermi_level_at_valence_band_top_eV": {"+2": 0.76, "0": 0.94, "-2": 2.43}, "formation_energy_with_fermi_level_in_mid_gap_eV": 0.94, "growth_for_these_energies": {"favours_the_defect": "most", "chemical_potentials_from_elements_at_0_K_eV": {"O": -2.05, "Te": -0.02}, "in_equilibrium_with": ["the phases into which the crystal would decompose, in its place", "solid Bi₂O₂Te from the Materials Project"]}}, "ground_state": {"method": "r²SCAN+rVV10", "program": "our DFT code", "energy_above_hull_meV_per_atom": 66, "magnetic_order": "none"}, "notes_on_the_results": {"notes": ["Charges from +2 to −2 were calculated, in a supercell of 50 atoms whose images lie 10.2 Å apart. There, at one mean-value k-point, away from Γ, VASP relaxed 17 defect structures with PBEsol, and then, with r²SCAN+rVV10, the best at each charge that the defect held. A relaxation stops, often at its first step in the second functional, once it is predicted to gain under 4 meV more in the first or 8 meV in the second, and that gain is counted. One that runs out of steps may have up to 50 meV left. The size correction (after Kumagai and Oba) uses a static permittivity of 20 to 104 by axis, from our DFT code's perturbation theory with r²SCAN. That functional gives this crystal a direct gap of only 0.52 eV, so the permittivity is a rough one, from a coarse k-mesh that avoids the points of high symmetry. Of three sites it is on the one that is lowest at a charge of 0, by 0.12 and 0.16 eV in PBEsol. Its other charges were started only there, and on another site its levels may differ.", "Aligned by the mean electrostatic potential, HSE06's valence-band top lies 0.17 eV below r²SCAN+rVV10's, and its conduction-band bottom 0.04 eV above r²SCAN+rVV10's, whose gap is 0.33 eV with the supercell's settings. Spin–orbit coupling is left out, and may narrow that gap by up to about 1 eV. Unless it is said below, a deep level stays put while those edges move, so its depth changes by that edge's shift.", "The level (+2/0) takes more than one electron at once (negative U), and there the charge +1 lies at most 0.09 eV higher (as 0 with a free hole). No negative state was found to be stable in the gap (though the crossing (0/−2) lies only 0.20 eV inside the conduction band).", "At a charge of 0, it has 3 Bi at 2.17 to 2.37 Å, where Te had 5 Bi at 2.95 to 3.42 Å (of which 2 Bi are now 4.47 Å away), and lies 1.2 Å off the site. At a charge of +2, it has 3 Bi at 2.18 to 2.40 Å, where Te had 5 Bi at 2.95 to 3.42 Å (of which 2 Bi are now 4.05 to 4.11 Å away), and lies 1.0 Å off the site.", "At a charge of −2 it or the atoms near it can rearrange, but the best such structure that was found misses being stable by 0.41 eV where it comes nearest: it has 3 Bi at 2.19 to 2.35 Å, where Te had 5 Bi at 2.95 to 3.42 Å (of which 2 Bi are now 3.83 to 3.94 Å away), and lies 1.3 Å off the site, and 2 Bi atoms have moved 0.6 to 0.7 Å towards the defect's site.", "These energies put the crystal 5 meV per atom above its competing phases of other formulas, which is within the functional's error, so it is taken as level with them, which narrows the chemical potentials' range or fixes them.", "At a charge of −2 at least one starting structure didn't settle, or rearranged the whole cell, and is left out. That near the valence-band top, and at so high a charge, (+2/0) may not lie in the gap at all, given the error of the correction for the cell's size.", "The level (+2/0) lies inside r²SCAN's own valence band, and would leave the gap if it moved with that edge to HSE06's. An electron that might trap itself beside it wasn't sought. Only the nearest neighbours are listed, so longer bonds may be left out.", "The remaining notes are on the crystal's structure and ground state.", "The crystal lies 66 meV per atom above another structure of this formula, a measured one (COD 9012064) in space group R-3m."]}, "run_times": {"this_property": ["Our DFT code, r²SCAN single point, 2 runs (10 atoms): 9 s (36 k-points) and 16 s (120 k-points) on 4 vCPUs (AMD EPYC).", "Our DFT code, r²SCAN single point with band energies, 3 runs (10 atoms, 81 k-points): from 9 s (bands at 47 k-points) to 14 s (bands at 132 k-points) on 16 vCPUs, summing to 35 s.", "Our DFT code, r²SCAN single point with band energies, 2 runs (10 atoms): 14 s (60 k-points, bands at 4 k-points) and 16 s (81 k-points, bands at 20 k-points) on 4 vCPUs (AMD EPYC).", "Our DFT code, HSE06 single point with band energies (10 atoms, 60 k-points, bands at 8 k-points): 5.0 min on 16 vCPUs (Intel Xeon).", "Our DFT code, r²SCAN DFPT permittivity and Born charges with their ground state (10 atoms, 30 k-points): 2.4 min on 16 vCPUs (AMD EPYC).", "Our DFT code, r²SCAN DFPT Γ-point phonons with their ground state (10 atoms, 30 k-points): 7.5 min on 16 vCPUs (AMD EPYC).", "pydefect, finite-size charge corrections, 16 runs: 2 to 3 s each on 4 vCPUs (AMD EPYC), summing to 43 s.", "Its runs, timed or not, include those on the perfect crystal, and any on an element, but not those behind its hull of competing phases."]}}